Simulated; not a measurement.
{"formula": "BiMg2VO6", "space_group": "Cmcm", "property": "Seebeck coefficient against doping and temperature", "of": {"carriers": "holes"}, "method": {"name": "Boltzmann equation at a constant relaxation time, on HSE06's bands with spin–orbit coupling, as our own script fitted them to its levels and r²SCAN's", "program": "The DFT code and BoltzTraP2 26.3.1"}, "notes": ["BoltzTraP2 interpolated the bands from 274 k-points that symmetry leaves distinct, and misses further points near the edges by about 2 meV.", "Each mass is that of one parabolic band with as many holes and the same conductivity or Seebeck coefficient.", "The values without an axis are for grains of all orientations side by side.", "While one sign of carrier conducts, the coefficient depends on how the relaxation time changes with energy, and not on its length. The second set of values has scattering in proportion to the density of states, which in doped crystals missed measurements by more, nearly always falling short, and sometimes had the wrong sign.", "Doping only moves the Fermi level in the static crystal's bands, which is crude at 10²¹ per cm³. Phonon drag and polarons are left out, and whether the crystal can be so doped or so heated isn't calculated.", "The remaining notes are on the crystal's structure and ground state.", "With spin–orbit coupling a gap in r²SCAN is usually too narrow, so it needn't be nearer the real one than the gap without."], "caution": "Some of these results are doubtful; see the notes after them.", "structure": {"cell": {"a": 7.909, "b": 12.312, "c": 5.448}, "sites": [["Bi", "4c", 0, 0.0921, 0.25], ["Mg", "8g", 0.1918, 0.4114, 0.25], ["V", "4c", 0, 0.6981, 0.25], ["O", "8e", 0.1693, 0, 0], ["O", "8f", 0, 0.3838, 0.0084], ["O", "8g", 0.1744, 0.7761, 0.25]], "relaxed_in": "r²SCAN", "starting_structure": "a calculated one from the Materials Project"}, "values": {"seebeck_coefficient_microvolt_per_K": null}, "ground_state": {"method": "r²SCAN", "program": "dft", "energy_above_hull_meV_per_atom": 6, "magnetic_order": "none"}, "notes_on_the_results": {"notes": ["The fit to HSE06's levels misses by more than our check allows. So the figures are only a guide, and aren't counted as this crystal's values.", "The bands are r²SCAN's, corrected by a fit to HSE06's own levels at 62 k-points. Near the edges the fit misses a point that is left out of it by about 34 meV, on average.", "The bands have a gap of 4.33 eV, against a gap of 3.43 eV in r²SCAN with spin–orbit coupling.", "Within 0.3 eV of their top, the valence bands have maxima at a point near k = (0.47, 0, 0.13) (2 valleys), at the zone-boundary point k = (0, 1, 0) (one valley, 0.03 eV lower), at a point near k = (0.47, 0.2, 0.28) (8 valleys, 0.04 eV lower) and at a point near k = (0.62, 0.02, 0) (2 valleys, 0.06 eV lower). Here k is in the reciprocal axes of the conventional cell. Near the valence band's top the fit misses one of HSE06's own levels by 130 meV, so a valley there may be only the fit's, and the holes' masses and coefficients may be well off. Valleys with a barrier of under 15 meV between them count as one.", "The highest power factor is sought among the dopings of 10¹⁷ to 10²¹ per cm³ that give the coefficient the carriers' own sign, and leave the Fermi level within 0.5 eV of the gap. At 600 and 900 K it is still rising at one of those limits.", "The remaining notes are on the crystal's structure and ground state.", "Without spin–orbit coupling, a wide gap in r²SCAN of an oxide of Bi is typically within about 10% of the measured edge of absorption."], "on_the_method": {"known_error": "In our only tests with gaps over 1 eV in r²SCAN, on three oxides and TiCoSb, whose gaps reach 2.2 eV, it fell short of all 14 measured coefficients, typically by a third."}}, "run_times": {"this_property": ["r²SCAN+SOC single point with band energies, 7 runs (20 atoms, 48 k-points): from 15 s (bands at 8 k-points) to 48 s (bands at 71 k-points) on 16 vCPUs (AMD EPYC), summing to 3.7 min.", "Gaussian-process model of a hybrid's correction to the bands, 5 runs: 1 to 4 s each on 4 vCPUs (Intel Xeon), summing to 13 s.", "HSE06+SOC single point with band energies, 8 runs (20 atoms, 3×3×3 k-mesh, light settings): from 96 s (bands at 6 k-points) to 2.3 min (bands at 9 k-points) on 32 vCPUs (AMD EPYC), summing to 15 min.", "BoltzTraP2, band interpolation and Boltzmann transport (20 atoms, 16 bands, 274 irreducible k-points): 6 s on 4 vCPUs (Intel Xeon).", "BoltzTraP2, band interpolation and search for valleys (20 atoms, 16 bands, 274 irreducible k-points): 3 s on 4 vCPUs (Intel Xeon).", "Together these used 9.0 vCPU-hours."]}}